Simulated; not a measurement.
{"film": "amorphous In–Ga–Zn oxide (In:Ga:Zn = 5:1:3)", "defect": "one added O", "series": "Added O atoms in amorphous In–Ga–Zn oxide (In:Ga:Zn = 5:1:3), from site to site", "method": "Plane-wave PAW DFT in our DFT code, at the one k-point (¼, ¼, ¼) and at the film's own fixed lattice. r²SCAN found the structures, with the middle of a smooth cutoff at 330 eV in the searches and then at 540 eV. HSE06, DD-PBE0 and HISS are single points at those structures, at 510 eV. DD-PBE0 has 1/ε∞ = 0.255 of exact exchange, by the film's calculated ε∞, and HISS is a double range-separated hybrid. An even number of electrons was relaxed without spin, and then tested for a lower magnetic state in r²SCAN, but in the hybrids only at a peroxide's saddles with a narrow gap. \"HSE06, relaxed\" is no single point, but has each structure converged again in HSE06. At each charge DFT relaxed starting structures about the site. Where a first round of those gave a form of the wanted sort, with an even number of electrons, a learned potential proposed more. The lowest form of that sort was taken, which needn't be the lowest in the cell. Where hops were searched, it then settled, step by step, into any lower minimum that it reaches with its charge kept, either over less than 0.2 eV or, if that minimum is no hop away, by a way no higher than its lowest hop. The film wasn't annealed about it. At −2 the added O is an oxide ion like the rest, and is taken to be the one that is left over when all O are matched to the perfect film's sites by the least movement. At 0 two O are bonded, as a peroxide. The first starts lay within about 3.5 Å of the chosen O, and were followed wherever they relaxed to. The charge −1, which has one hole within 4.2 Å of the added O, was searched from their forms. A single hole counts as trapped if two atoms have at least 0.45 of its spin in r²SCAN, by Hirshfeld's moments. r²SCAN tends to spread a hole, and to distort the film too little about it. It may find none where a hybrid would, and the hybrids' single points may bind one too weakly. That, or a missed form, would make the correlation energy U too low. So a hole was also relaxed in HSE06 directly, with the metals pushed back from one O near the defect, and the spin set there. It began from r²SCAN's lowest minimum, or from the form with no hole, and r²SCAN's starts may include its result. In \"HSE06, relaxed\", levels and comparisons between sites take the lower of the two forms, unless that hole went over 4.2 Å away. Where it's over 0.1 eV the lower, those comparisons leave out the other methods' values that involve this charge, as a film's means always do. They leave out those values in every method where HSE06's hole didn't stay at the defect, and r²SCAN's lies over 0.2 eV above one that spread or went elsewhere. A formation energy has the Fermi level at the same method's conduction edge, counts O from ½O₂ at rest, and has Kumagai and Oba's correction for a charge's images. A level (q/q′) is the Fermi level at which those charges' lowest forms tie. Unless they say otherwise, levels are counted from the same method's conduction edge in the perfect cell, with its atoms at rest, so a positive one is in the band. The valence edge is that cell's highest filled level, and a level under it means that the holes would rather be in the band. Two charges' forms may lie at different places, and what is calculated from both then includes the energy of that move. The edges are from a 2×2×2 mesh through Γ. Electrons that spread over more than a quarter of the atoms are the band's, and give no value. Atoms' charges and spins, lengths and harmonic wavenumbers are r²SCAN's, the last with all but the defect's own atoms held. A free energy adds the ideal gases, those atoms' modes and an O₂'s spin states, less the chosen O's three modes for each O of the film that those atoms include or replace, and no other change in the film's vibrations or edges. To see whether the glass itself had relaxed, each of r²SCAN's forms was undone and relaxed, which can miss a gain. A form one hop away wasn't, and may include one. It's the end of a hop that was recorded, and others may end lower. In, Ga and Zn count as bonded to O, F or N within 2.65, 2.35 and 2.5 Å, and to Cl within 0.35 more. Two anions are bonded within 2.1 Å, or 2.3 with Cl. A metal's count of O leaves out an added O₂. Its bond to O is broken or made if it passes that length by 0.15 Å on both sides. Coordinates are in Å from the middle of the defect's anions, or from the O that has most of a lone hole, as are a form's distances to the chosen site and to other forms. The film's change leaves out any atom that is added or taken out, with its bonds.", "film's_making": "The film is modelled by 6 cubic, periodic and stoichiometric cells of 168 atoms, with no surface and no hydrogen of their own. A learned potential cooled each from a melt, at 10 K/ps from 1,900 to 700 K, at no pressure. 2 more of this film's cells were dropped for beginning to crystallise. r²SCAN relaxed the cells to zero pressure, though a cube keeps a shear stress of about 1 GPa, and aged them: it put a vacancy (neutral, and +2) or a proton at each O, or a hydride beside each metal atom, relaxed, undid that and relaxed again, and kept any form that was over 0.04 eV lower with no O–O or metal–metal bond. A wider search can still find lower ones. A sputtered or ALD film isn't made so, and its structure may differ.", "known_errors": "At 30 sites of ten such defects in three compositions, r²SCAN's search was repeated with up to twice the starts and other random shakes. Of their 55 forms, 51 kept their energy within 0.05 eV. The other four differed by 0.3 to 0.5 eV (20 to 35% of r²SCAN's mean gap), two each way, so a search can miss a lower form. In cells four times as large, relaxed again in r²SCAN at the lower cutoff and with no new search, 55 formation energies moved by 0.13 eV, and 39 levels by 0.12 (root mean squares; both about 9% of that gap). Those of charged added O, of two holes and of two trapped electrons moved by up to 0.5. At the same structures, 16 r²SCAN levels differed in VASP by 0.04 eV, and 47 formation energies by 0.08 (root mean squares; 3 and 6% of that gap). From each method's conduction edge, 27 two-electron levels of added O, and of N, F or Cl in an O's place, lay on average 0.60 eV higher in r²SCAN than in the RPA with G₀W₀'s edge, and 0.42 higher in HSE06 (20 and 14% of G₀W₀'s gap). DD-PBE0's and HISS's differed from the RPA's by 2 and 4% of it (root mean squares).", "lab_check": "No energy or level of this defect in an amorphous film was compared with a measurement, so those and their trends with composition are unchecked. We found no sound measured energy of a peroxide of In, Ga or Zn. In crystals, the enthalpies of making Li₂O₂, SrO₂ and BaO₂ from their metals' oxides and O₂ were compared with measured ones, at 298 K and with r²SCAN's harmonic modes. HSE06's were too high by 0.29 eV for each added O (a root mean square; 49% of their size), which misses our bar of 0.2 eV, DD-PBE0's by 49%, HISS's by 41% and r²SCAN's by 27%. HSE06's changes between metals were off by 17% of the measured changes, within our bar of 50%. HSE06's gap of amorphous InGaZnO₄ is 21% under measured ones, and DD-PBE0's and HISS's are 8 to 9% over.", "cell": {"atoms": "In40 Ga8 Zn24 O96", "side_Å": 12.97, "film's_density_g/cm³": 6.31}, "site": "cell 2, site 151, an O that was chosen at random, apart from its cell's others", "cell's_gap_eV": {"r²SCAN": 1.18, "HSE06": 2.23, "DD-PBE0": 2.97, "HISS": 3.12, "HSE06, relaxed": 2.28}, "calculated_static_permittivity_in_the_correction": 14.3, "charges": [{"charge": "0", "starting_structures": "45", "it_is": "a peroxide ion", "bonds": ["O–O at 1.492 Å"], "its_anions": [{"atom": "O", "its_metals_(and_how_many_O_each_has)": "In at 2.15 Å (5 O), In at 2.15 Å (4 O), Ga at 2.33 Å (5 O)", "Bader_charge_e": -0.73}, {"atom": "O", "its_metals_(and_how_many_O_each_has)": "Ga at 1.91 Å (5 O), In at 2.51 Å (6 O)", "Bader_charge_e": -0.7}], "from_the_chosen_site_Å": 3.05, "film's_change": {"furthest_move": "O by 0.50 Å"}, "atoms_within_3.5_Å_xyz": "O -0.29 0.43 -0.53; O 0.29 -0.43 0.53; Ga 1.59 0.96 0.72; In -0.21 -0.44 -2.49; In -1.57 2.08 -0.01; In 0.85 -2.61 -0.60; O 0.80 2.59 1.11; O 2.76 0.93 -0.67; O 1.73 -1.38 -2.14; O -2.62 -1.78 0.12; O -0.83 -2.41 -1.92; O -2.45 1.23 1.78; In -1.52 -2.36 1.72; O 2.52 0.31 2.21; O -1.11 1.37 -2.95", "its_own_atoms'_wavenumbers_cm⁻¹": [870, 525, 454, 262, 234, 179], "formation_energy_eV": {"r²SCAN": 0.67, "HSE06": 0.81, "DD-PBE0": 0.8, "HISS": 0.68, "HSE06, relaxed": 0.79}, "to_add_for_a_free_energy_eV": {"against": "0.2 bar of O₂"}}, {"charge": "−1", "starting_structures": "8, of which 6 spread the hole over many atoms", "its_anions": [{"atom": "O", "its_metals_(and_how_many_O_each_has)": "Ga at 1.94 Å (5 O), In at 2.24 Å (6 O), In at 2.53 Å (6 O)", "Bader_charge_e": -0.95, "spin": 0.6}], "atoms_with_at_least_0.1_of_the_hole's_spin": [{"atom": "O", "its_metals_(and_how_many_O_each_has)": "Ga at 1.94 Å (5 O), In at 2.24 Å (6 O), In at 2.53 Å (6 O)", "Bader_charge_e": -0.95, "spin": 0.6, "is_the_defect's_own_atom": true}, {"atom": "O", "its_metals_(and_how_many_O_each_has)": "Ga at 1.97 Å (5 O), In at 2.08 Å (4 O), In at 2.10 Å (5 O)", "Bader_charge_e": -1.1, "spin": 0.32, "from_the_first_Å": 2.22, "is_the_defect's_own_atom": false}], "from_the_chosen_site_Å": 3.56, "film's_change": {"furthest_move": "O by 0.85 Å", "move_over_0.5_Å": "2 O", "bonds_made": "1 In–O"}, "atoms_within_3.5_Å_xyz": "O 0.00 0.00 0.00; Ga 1.00 1.66 -0.15; O -0.50 1.62 -1.43; In 0.49 -1.78 -1.27; In -1.79 -1.47 1.02; O 2.09 1.13 1.41; O -0.24 -2.75 0.50; O -0.85 -0.58 2.63; Zn 0.86 0.37 2.88; O 2.54 -1.72 -0.64; O 1.39 -0.58 -2.86; In -0.51 0.44 -3.17; O -1.22 -1.51 -2.60; O 2.39 1.73 -1.38; O -3.09 -1.08 -0.49; O 0.44 3.39 0.42", "formation_energy_eV": {"r²SCAN": 0.24, "HSE06": 0.42, "DD-PBE0": 0.08, "HISS": -0.12, "HSE06, relaxed": 0.39}, "of_which_the_images'_correction_in_r²SCAN_eV": 0.09, "the_hole_as_it_relaxed_in_HSE06_directly,_with_that_method's_lengths_and_spins": {"its_anions": [{"atom": "O", "its_metals_(and_how_many_O_each_has)": "Ga at 1.94 Å (5 O), In at 2.23 Å (6 O), In at 2.62 Å (6 O)", "spin": 0.67}], "atoms_with_at_least_0.1_of_the_hole's_spin": [{"atom": "O", "its_metals_(and_how_many_O_each_has)": "Ga at 1.94 Å (5 O), In at 2.23 Å (6 O), In at 2.62 Å (6 O)", "spin": 0.67, "is_the_defect's_own_atom": true}, {"atom": "O", "its_metals_(and_how_many_O_each_has)": "Ga at 1.97 Å (5 O), In at 2.07 Å (4 O), In at 2.10 Å (5 O)", "spin": 0.29, "from_the_first_Å": 2.19, "is_the_defect's_own_atom": false}], "from_the_chosen_site_Å": 3.54, "from_the_other_charges'_forms_Å": {"0": 1.1, "−2": 0.4}, "film's_change": {"furthest_move": "O by 0.83 Å", "move_over_0.5_Å": "2 O", "bonds_made": "1 In–O"}, "formation_energy_eV": {"HSE06, relaxed": 0.39}}}, {"charge": "−2", "starting_structures": "39", "it_is": "an oxide ion", "its_anions": [{"atom": "O", "its_metals_(and_how_many_O_each_has)": "Ga at 1.92 Å (5 O), Zn at 2.15 Å (5 O), In at 2.23 Å (6 O), In at 2.38 Å (5 O)", "Bader_charge_e": -1.33}], "from_the_chosen_site_Å": 3.68, "film's_change": {"furthest_move": "O by 0.89 Å", "move_over_0.5_Å": "3 O and 1 Zn", "bonds_broken": "1 In–O and 2 Zn–O", "bonds_made": "2 In–O"}, "atoms_within_3.5_Å_xyz": "O 0.00 0.00 0.00; Ga 0.67 1.74 -0.47; Zn 0.35 0.40 2.08; In 0.34 -1.65 -1.46; In -1.88 -1.34 0.58; O 1.94 1.31 1.15; O -0.79 1.88 -1.71; O -0.42 -2.71 0.27; O -1.45 -0.44 2.36; O 2.37 -1.68 -0.91; In 2.91 -0.67 0.86; O 1.61 -1.19 2.48; O 2.11 1.87 -1.65; O 1.11 -0.43 -3.06; O -1.50 -1.35 -2.68; In -0.84 0.62 -3.31", "its_own_atoms'_wavenumbers_cm⁻¹": [516, 396, 301], "formation_energy_eV": {"r²SCAN": -0.49, "HSE06": -0.59, "DD-PBE0": -1.25, "HISS": -1.61, "HSE06, relaxed": -0.65}, "of_which_the_images'_correction_in_r²SCAN_eV": 0.3, "to_add_for_a_free_energy_eV": {"against": "0.2 bar of O₂", "100 °C": 0.38}}], "between_the_charges'_forms_in_r²SCAN_Å": {"0 and −1": 1.2, "0 and −2": 1.5, "−1 and −2": 0.4}, "levels_from_the_conduction_edge_eV": {"(0/−2)": {"r²SCAN": -0.58, "HSE06": -0.7, "DD-PBE0": -1.02, "HISS": -1.14, "HSE06, relaxed": -0.72}, "(0/−1)": {"r²SCAN": -0.43, "HSE06": -0.39, "DD-PBE0": -0.72, "HISS": -0.8, "HSE06, relaxed": -0.4}, "(−1/−2)": {"r²SCAN": -0.74, "HSE06": -1.0, "DD-PBE0": -1.33, "HISS": -1.49, "HSE06, relaxed": -1.04}}, "those_levels_over_the_valence_edge_eV": {"(0/−2)": {"r²SCAN": 0.6, "HSE06": 1.53, "DD-PBE0": 1.94, "HISS": 1.98, "HSE06, relaxed": 1.56}, "(0/−1)": {"r²SCAN": 0.75, "HSE06": 1.84, "DD-PBE0": 2.25, "HISS": 2.32, "HSE06, relaxed": 1.88}, "(−1/−2)": {"r²SCAN": 0.45, "HSE06": 1.23, "DD-PBE0": 1.64, "HISS": 1.64, "HSE06, relaxed": 1.24}}, "correlation_energy_U,_the_second_electron's_level_less_the_first's_eV": {"r²SCAN": -0.3, "HSE06": -0.61, "DD-PBE0": -0.61, "HISS": -0.69, "HSE06, relaxed": -0.63}, "stablest_of_these_charges_at_the_conduction_edge,_before_any_hop": {"r²SCAN": "−2", "HSE06": "−2", "DD-PBE0": "−2", "HISS": "−2", "HSE06, relaxed": "−2"}, "those_methods_agree_on_it": true, "note_on_the_runs": "A run of rough relaxations has up to four, with the time of all and the steps of the longest.", "run_times": ["rough r²SCAN relaxations of a search, in our DFT code, 34 runs (168 to 169 atoms): 136 to 1,039 s each on 4 vCPUs (AMD EPYC, Intel Xeon).", "relaxations with a learned potential, and not DFT, 2 runs (169 atoms): 6 s each on one shared H100.", "r²SCAN relaxation and single point, in our DFT code, 4 runs (168 to 169 atoms): 329 to 467 s each on 8 vCPUs (AMD EPYC 9755, Intel Xeon).", "single points in HSE06, DD-PBE0, HISS, with the search for lower states, in our DFT code, 3 runs (169 atoms): 42 to 105 s each on one H100.", "HSE06 relaxation and single point, in our DFT code, 4 runs (169 atoms): 22 to 66 s each on one H100.", "r²SCAN force constants by finite differences, in our DFT code, 3 runs (168 to 169 atoms): 255 to 688 s each on 8 vCPUs (AMD EPYC, AMD EPYC 9755).", "the molecule O₂ in each method, in our DFT code (2 atoms): 43 s on one H200.", "rough r²SCAN relaxations of a search, in our DFT code (168 atoms): 31 s on 8 vCPUs (AMD EPYC).", "single points in HSE06, DD-PBE0, HISS, with the search for lower states, in our DFT code (168 atoms): 52 s on one H200.", "HSE06 relaxation and single point, in our DFT code (168 atoms): 25 s on one H200.", "single points in r²SCAN, HSE06, DD-PBE0, HISS, with the search for lower states, in our DFT code (168 atoms): 128 s on one H200.", "single points in HSE06, with the search for lower states, in our DFT code (168 atoms): 43 s on one H200."]}